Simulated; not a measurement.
{"material": "amorphous Si₆₇Y₃₃ oxide", "family": "silicate glasses and oxynitrides", "design": {"base": "Si", "second": "Y", "second_percent": 33, "third": null, "third_percent": 0, "fourth": null, "fourth_percent": 0, "nitrogen": 0}, "nominal_atomic_percent": {"O": 64.73, "Si": 23.63, "Y": 11.64}, "method": "One cell of this glass, which learned potentials quenched from the melt and DFT then relaxed. One cell's values scatter about the glass's. Springs kept the hot anions from pairing. So fast a quench leaves more disorder than a real glass has, and the composition may really crystallise or unmix. VASP then calculated the cells in r²SCAN+rVV10 at one k-point, without spin. A cell counts as relaxed if no force is over 0.15 eV/Å. A learned potential proposes how the ions follow a strain or a field, and directions in which it slides are pinned. That can leave one cell's modulus a fifth too high. The moduli are Voigt's averages, an upper bound. Neighbours are counted within 1.32 times the cation's usual distance to its three nearest anions, and their means are over the cations. The mean bond length averages each kind of bond's median. The formation energy is from the elements' crystals and molecules, whose runs had their own cutoff and k-meshes, with no correction. The electrons' responses are plain r²SCAN's. The spectrum is of independent electrons on a finer mesh, with the empty bands raised by HSE06's shift. Tauc's line is fitted where α is 30,000 to 200,000 per cm, and no gap is given where it ends well below the cells' lowest transitions. The index is at 633 nm, from ε∞ in a finite field, with that spectrum's dispersion.", "check_against_measurements": {"summary": "Against measurements on dense films and bulk glasses of oxides and oxynitrides, this method's mean error, and its root-mean-square error in a change, were: density 1% low and 5% (45 cases); Young's modulus 18% low and 21% (29 cases); index 1% high and 3% (34 cases); dielectric constant κ 3% low and 37% (76 cases); Tauc gap 13% low and 23% (31 cases, and 1 with no value). Over amorphous materials of all sorts, they were 1% high and 2% for 50 bond lengths, and 1% high and 13% for 53 coordination numbers. No formation energy or thermal conductivity was compared.", "properties": {"density": {"bar": "met", "least_change_taken_as_resolved": "12%"}, "Young's modulus": {"bar": "missed, with an error in a change of 21% (23% among films), against a bar of 11% and 64% for predicting no change", "least_change_taken_as_resolved": "26%"}, "refractive index": {"bar": "missed, with an error in a change of 4.1% among films, against a bar of 3.5% and 19% for predicting no change", "least_change_taken_as_resolved": "7%"}, "dielectric constant κ": {"bar": "missed, with an error in a change of 37% (45% among films), against a bar of 15% and 90% for predicting no change", "least_change_taken_as_resolved": "45%"}, "Tauc gap": {"bar": "missed, with an error in a change of 23%, against a bar of 9% and 39% for predicting no change", "least_change_taken_as_resolved": "26%"}, "mean bond length": {"bar": "missed, with an error in a change of 2.7% among films, against a bar of 2% and 22% for predicting no change", "least_change_taken_as_resolved": "4%"}, "mean coordination number": {"bar": "missed, with an error in a change of 13% (15% among films), against a bar of 10% and 69% for predicting no change", "least_change_taken_as_resolved": "17%"}}}, "atoms_in_the_cell": {"O": 66, "Si": 24, "Y": 12}, "density_g_per_cm3": 3.376, "youngs_modulus_gpa": 86.439, "mean_coordination": 4.778, "mean_bond_length_angstrom": 1.936, "formation_energy_ev_per_atom": -3.243, "static_dielectric_constant": 8.358, "refractive_index": 1.669, "tauc_gap_ev": 6.288, "bulk_modulus_gpa": 56.447, "shear_modulus_gpa": 34.72, "electronic_dielectric_constant": 2.74, "hse06_gap_between_levels_at_gamma_ev": 5.836, "failures": [], "structure_from_the_learned_potential": {"cubic_cell_side_angstrom": 11.173, "positions_angstrom": {"O": [[2.803, 5.566, 4.726], [4.37, 6.737, 3.029], [5.559, 2.677, 0.576], [2.908, 10.366, 5.152], [1.319, 8.92, 10.591], [8.509, 3.398, 0.915], [1.735, 2.692, 2.689], [9.299, 8.121, 9.778], [4.307, 2.754, 9.493], [8.369, 10.89, 10.194], [4.506, 8.144, 0.921], [0.633, 6.379, 11.039], [7.702, 2.811, 4.882], [4.999, 2.805, 5.094], [2.036, 5.254, 1.673], [6.286, 5.371, 7.666], [1.701, 2.982, 6.327], [2.424, 10.431, 2.581], [8.681, 9.302, 7.462], [9.75, 2.417, 3.051], [10.808, 10.002, 8.839], [1.999, 7.447, 6.884], [1.019, 0.393, 10.164], [10.794, 2.744, 8.125], [7.737, 8.746, 4.589], [8.591, 6.367, 6.167], [2.513, 3.02, 0.226], [10.742, 1.983, 0.59], [0.282, 9.909, 4.055], [9.928, 2.141, 5.771], [7.098, 0.06, 5.653], [5.816, 5.723, 1.051], [6.022, 10.406, 3.612], [10.784, 7.571, 7.771], [6.196, 1.116, 9.782], [6.515, 10.949, 0.999], [0.646, 5.164, 7.453], [8.917, 10.92, 3.735], [4.545, 1.283, 2.756], [2.33, 8.132, 3.947], [6.792, 7.669, 2.386], [10.847, 10.518, 1.593], [10.729, 4.466, 1.635], [5.939, 9.922, 9.734], [11.07, 6.587, 5.342], [3.983, 3.789, 2.363], [4.103, 8.079, 9.222], [9.281, 8.821, 2.48], [8.772, 1.205, 8.026], [1.911, 3.283, 8.911], [0.092, 7.042, 2.215], [6.38, 5.164, 4.585], [8.458, 5.636, 9.238], [5.983, 8.534, 7.584], [4.464, 7.591, 5.446], [6.864, 3.654, 9.58], [6.723, 7.455, 9.996], [3.498, 0.129, 0.126], [9.779, 4.454, 4.593], [6.405, 3.279, 2.863], [8.815, 6.511, 3.572], [3.39, 5.22, 10.135], [8.695, 6.672, 0.534], [4.824, 11.108, 7.265], [8.421, 3.729, 7.444], [2.342, 10.194, 8.425]], "Si": [[9.591, 6.005, 5.014], [5.338, 7.047, 1.797], [0.493, 5.763, 1.366], [0.985, 3.596, 7.611], [9.94, 3.029, 1.519], [9.284, 2.927, 4.512], [8.245, 6.909, 10.186], [6.325, 3.588, 4.504], [2.497, 3.713, 1.707], [5.683, 8.359, 9.167], [0.603, 6.692, 6.825], [3.44, 6.984, 4.331], [5.125, 2.63, 2.121], [8.137, 7.941, 3.228], [10.191, 10.144, 3.025], [9.4, 2.467, 7.267], [7.474, 4.643, 8.405], [9.853, 8.725, 8.326], [7.474, 10.382, 4.34], [1.154, 10.083, 9.494], [6.859, 10.981, 10.666], [1.954, 9.713, 3.965], [5.811, 2.661, 10.187], [3.016, 3.719, 9.971]], "Y": [[10.089, 1.022, 9.859], [2.835, 3.531, 4.635], [3.838, 0.443, 9.21], [7.176, 10.761, 7.732], [2.817, 7.165, 10.777], [7.679, 5.124, 1.845], [4.872, 0.484, 5.098], [4.591, 10.341, 1.747], [10.589, 8.247, 0.594], [1.522, 0.752, 1.17], [6.509, 6.792, 6.105], [3.548, 8.9, 6.98]]}}, "structure_relaxed_by_dft": {"cubic_cell_side_angstrom": 11.122, "positions_angstrom": {"O": [[2.774, 5.534, 4.721], [4.319, 6.691, 2.989], [5.541, 2.669, 0.564], [2.869, 10.329, 5.148], [1.301, 8.909, 10.554], [8.459, 3.324, 0.884], [1.717, 2.679, 2.661], [9.224, 8.089, 9.712], [4.324, 2.751, 9.422], [8.352, 10.808, 10.183], [4.496, 8.086, 0.889], [0.573, 6.349, 10.961], [7.675, 2.786, 4.875], [4.98, 2.808, 5.093], [1.99, 5.236, 1.645], [6.261, 5.331, 7.604], [1.668, 2.929, 6.289], [2.414, 10.365, 2.566], [8.634, 9.258, 7.375], [9.722, 2.388, 3.031], [10.733, 9.969, 8.806], [2.017, 7.379, 6.861], [1.032, 0.425, 10.099], [10.75, 2.707, 8.107], [7.711, 8.718, 4.579], [8.57, 6.337, 6.163], [2.539, 3.01, 0.211], [10.764, 2.026, 0.576], [0.262, 9.891, 4.038], [9.903, 2.089, 5.741], [7.049, 0.085, 5.645], [5.833, 5.66, 1.066], [5.961, 10.345, 3.625], [10.751, 7.547, 7.735], [6.181, 1.079, 9.749], [6.505, 10.904, 1.045], [0.606, 5.123, 7.406], [8.853, 10.905, 3.713], [4.491, 1.28, 2.745], [2.293, 8.088, 3.945], [6.743, 7.658, 2.38], [10.782, 10.515, 1.566], [10.594, 4.501, 1.668], [5.912, 9.846, 9.738], [11.034, 6.57, 5.302], [3.971, 3.794, 2.349], [4.053, 8.047, 9.19], [9.226, 8.81, 2.454], [8.713, 1.194, 8.012], [1.932, 3.286, 8.855], [0.104, 7.07, 2.193], [6.393, 5.157, 4.53], [8.446, 5.601, 9.183], [5.955, 8.489, 7.57], [4.457, 7.567, 5.399], [6.887, 3.597, 9.498], [6.668, 7.369, 9.963], [3.505, 0.12, 0.135], [9.738, 4.424, 4.573], [6.388, 3.235, 2.858], [8.787, 6.495, 3.56], [3.404, 5.223, 10.09], [8.656, 6.644, 0.545], [4.797, 11.05, 7.251], [8.42, 3.719, 7.366], [2.318, 10.151, 8.361]], "Si": [[9.556, 5.978, 4.992], [5.319, 6.99, 1.779], [0.45, 5.763, 1.355], [0.973, 3.564, 7.579], [9.902, 3.015, 1.507], [9.254, 2.891, 4.494], [8.202, 6.861, 10.141], [6.307, 3.576, 4.492], [2.487, 3.709, 1.688], [5.639, 8.3, 9.153], [0.608, 6.653, 6.79], [3.414, 6.947, 4.307], [5.099, 2.617, 2.104], [8.096, 7.917, 3.207], [10.129, 10.137, 3.0], [9.366, 2.428, 7.234], [7.466, 4.614, 8.335], [9.793, 8.691, 8.266], [7.425, 10.353, 4.337], [1.136, 10.058, 9.435], [6.838, 10.907, 10.654], [1.93, 9.672, 3.956], [5.82, 2.636, 10.129], [3.042, 3.716, 9.909]], "Y": [[10.034, 1.032, 9.85], [2.806, 3.504, 4.618], [3.808, 0.445, 9.176], [7.125, 10.708, 7.719], [2.768, 7.144, 10.739], [7.688, 5.067, 1.868], [4.823, 0.491, 5.094], [4.576, 10.263, 1.758], [10.514, 8.251, 0.565], [1.551, 0.758, 1.163], [6.491, 6.788, 6.074], [3.539, 8.852, 6.956]]}}, "run_times": ["melt and quench on the learned potential PET-MAD-S 1.6 (with VASP's single points, to correct its pressure), 6 runs (102 atoms): 3,666 to 7,228 s each on 4 vCPUs (AMD EPYC, Intel Xeon).", "r²SCAN+rVV10 relaxation in VASP, 6 runs (102 atoms): 279 to 2,048 s each on 16 vCPUs (AMD EPYC, Intel Xeon).", "r²SCAN response to a field in VASP, 4 runs (102 atoms): 896 to 1,728 s each on 16 vCPUs (AMD EPYC, Intel Xeon).", "r²SCAN+rVV10 force constants in VASP, 4 runs (102 atoms): 559 to 713 s each on 16 vCPUs (AMD EPYC).", "r²SCAN+rVV10 elastic constants in VASP, 6 runs (102 atoms): 718 to 1,367 s each on 16 vCPUs (AMD EPYC).", "HSE06 levels in VASP, 4 runs (102 atoms): 172 to 296 s each on 16 vCPUs (AMD EPYC, Intel Xeon).", "r²SCAN optical spectrum in VASP, 4 runs (102 atoms): 664 to 1,280 s each on 16 vCPUs (AMD EPYC).", "r²SCAN response to a field in VASP (again, by damped steps, as the Born charges had missed their sum rule), 2 runs (102 atoms): 2,403 to 3,397 s each on 16 vCPUs (AMD EPYC)."]}